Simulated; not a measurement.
{"formula": "Sr2SiS4", "space_group": "P2_1/m", "property": "point defect", "of": {"defect": "Si vacancy"}, "method": {"name": "r²SCAN supercell at one k-point, searched from several starting structures in PBEsol, corrected for its size, and set against HSE06's band edges", "program": "VASP 6.6.1, with our DFT code for the band edges and the permittivity, and pydefect 0.10.1 for the correction", "known_error": "This sort of defect wasn't checked systematically, but donors' levels deeper than 0.1 eV were 0.4 eV from measured ones on average, and anion vacancies' 0.6 eV; formation energies were 0.5 eV off for Schottky and Frenkel pairs, nearly all in halides, and a like calculation of neutral oxygen vacancies was 0.8 eV off."}, "notes": ["At a charge of −2 or above, the vacancy's holes can bond the anions around it in many ways. So further starting structures brought those anions together, or moved one towards the empty site. The most promising new structures, if any, were also relaxed in r²SCAN, and count where it finds them clearly lower. A still lower one isn't ruled out.", "The remaining notes are on the crystal's structure and ground state.", "The gap in r²SCAN is typically 20 to 30% too narrow, by our tests."], "caution": "Some of these results are doubtful; see the notes after them.", "structure": {"cell": {"a": 6.602, "b": 6.659, "c": 8.261, "beta": 108.25}, "sites": [["Sr", "2e", 0.216, 0.25, 0.0482], ["Sr", "2e", 0.2751, 0.25, 0.5707], ["Si", "2e", 0.7788, 0.25, 0.2033], ["S", "2e", 0.5827, 0.25, 0.3644], ["S", "2e", 0.6134, 0.25, 0.9382], ["S", "4f", 0.0101, 0.5016, 0.737]], "relaxed_in": "r²SCAN", "starting_structure": "a calculated one from the Materials Project"}, "values": {"host_band_gap_eV": 3.97, "stable_charges": [2, 0, -2, -4], "further_charges_may_be_stable": true, "transition_levels": [{"charges": "+2/0", "above_valence_band_eV": 1.39, "below_conduction_band_eV": 2.58}, {"charges": "0/-2", "above_valence_band_eV": 1.51, "below_conduction_band_eV": 2.46}, {"charges": "-2/-4", "above_valence_band_eV": 2.44, "below_conduction_band_eV": 1.54}], "formation_energy_with_fermi_level_at_valence_band_top_eV": {"+2": -0.94, "+1": 0.53, "0": 1.84, "-1": 3.93, "-2": 4.86, "-3": 7.48, "-4": 9.73}, "formation_energy_with_fermi_level_in_mid_gap_eV": 0.89, "growth_for_these_energies": {"favours_the_defect": "most", "chemical_potentials_from_elements_at_0_K_eV": {"Si": -2.88}, "in_equilibrium_with": ["elemental S", "solid SrS from the Materials Project"]}, "opposite_growth": {"chemical_potentials_from_elements_at_0_K_eV": {"Si": 0.0}, "in_equilibrium_with": ["elemental Si"], "adds_to_formation_energy_eV": 2.88}, "capture_of_a_carrier": {"charge_before": -4, "captures": "hole", "zero_phonon_line_eV": 2.24, "relaxation_energy_eV": 0.85, "mean_phonon_energy_meV": 21, "huang_rhys_factor": 40.0, "classical_barrier_to_nonradiative_capture_eV": 0.57, "emission_peak_if_radiative_eV": 1.39, "emission_width_at_300_K_eV": 0.51}}, "ground_state": {"method": "r²SCAN", "program": "our DFT code", "energy_above_hull_meV_per_atom": 0, "magnetic_order": "none"}, "notes_on_the_results": {"notes": ["By its imaginary polar vibration the perfect crystal would distort at 0 K, and these numbers are for the undistorted form.", "Charges from +2 to −4 were calculated, in a supercell of 56 atoms whose images lie 11.0 Å apart. There, at one mean-value k-point, away from Γ, VASP relaxed 49 defect structures with PBEsol, and then, with r²SCAN, the best at each charge that the defect held. A relaxation stops, often at its first step in the second functional, once it is predicted to gain under 4 meV more in the first or 8 meV in the second, and that gain is counted. One that runs out of steps may have up to 50 meV left. The size correction (after Kumagai and Oba) uses a static permittivity taken as 9 to 127 by axis. In our DFT code's perturbation theory with r²SCAN a polar vibration is imaginary, at 31i cm⁻¹, so the crystal has no static permittivity of its own, and that vibration is taken as real and very soft.", "Aligned by the mean electrostatic potential, HSE06's valence-band top lies 0.41 eV below r²SCAN's, and its conduction-band bottom 0.16 eV above r²SCAN's, whose gap is 3.40 eV with the supercell's settings. Unless it is said below, a deep level stays put while those edges move, so its depth changes by that edge's shift.", "The level (+2/0) takes more than one electron at once, but there the charge +1 lies 0.08 eV higher, so near that a negative U isn't shown. The level (0/−2) takes more than one electron at once (negative U), and there the charge −1 lies 0.58 eV higher. The level (−2/−4) takes more than one electron at once (negative U), and there the charge −3 lies 0.19 eV higher.", "At a charge of −4, its 4 nearest S (at first 2.12 Å away) move about 0.35 Å outwards. At a charge of −2, its 4 nearest S (at first 2.12 Å away) move by up to 0.5 Å outwards and 0.3 Å inwards, and two S have formed a bond of 2.11 Å. At a charge of 0, one S atom nearby moves 1.3 Å towards the site, and then has 2 S at 2.04 to 2.09 Å. At a charge of +2, one S atom nearby moves 1.9 Å, and then has 2 S at 2.04 to 2.08 Å, while one other S atom moves 1.7 Å towards the site, and 4 atoms have between them formed 3 S–S bonds of 2.04 to 2.08 Å.", "At a charge of −4 the defect can capture a hole from the valence-band top, which frees 2.24 eV. The atoms then move, by 6.4 amu^½ Å in mass-weighted distance, and give 0.85 eV to phonons, so the emission peaks at 1.39 eV. Of that relaxation, 0.37 eV is the correction for the cell's size, mostly for the ions' polarisation beyond it. The motion and its forces are only those within the cell. By the forces that set off that motion, the phonons' mean energy is 21 meV, and so the Huang–Rhys factor is 40. That makes the band 0.32 eV wide at half its height in the cold, and 0.51 eV at 300 K. The two states' parabolas cross 0.57 eV up, which is the classical barrier to capture without light. Any error in HSE06's gap passes into these energies. This capture is at the level (−3/−4), 2.24 eV above the valence-band top and 1.73 eV below the conduction-band bottom. That isn't among the levels above, since the state at a charge of −3 misses being stable by 0.19 eV where it comes nearest. In that state, with one unpaired electron and 89% of the atoms' spin on two S, its 4 nearest S (at first 2.12 Å away) move by up to 0.4 Å outwards. Stiff modes rule the phonons' mean energy, so the Huang–Rhys factor is a lower bound. In our tests in GaN, this method's emission peaks were 0.15 to 0.9 eV too low.", "With the Fermi level less than 0.47 eV above the valence-band top, or less than 1.54 eV below the conduction-band bottom, its energy is below zero, so it would form until it had pushed the Fermi level back.", "Only the nearest neighbours are listed, so longer bonds may be left out. HSE06 often makes so wide a gap too narrow, by a few tenths of an eV or, in the widest, by over 2 eV, so levels may lie further from one edge or both than is given, and one just inside the true gap may be missed. The edges' error also passes into the formation energies of charged states, and of those with a shallow or localised carrier.", "The remaining notes are on the crystal's structure and ground state.", "Learned potentials relaxed some other structures of this formula and put them higher, and DFT didn't calculate them, so one may still be lower."]}, "run_times": {"this_property": ["Our DFT code, r²SCAN single point (14 atoms, 24 k-points): 12 s on 4 vCPUs (AMD EPYC).", "Our DFT code, HSE06 single point with band energies (14 atoms, 3×3×3 k-mesh, bands at 2 k-points): 55 s on 16 vCPUs (AMD EPYC).", "Our DFT code, r²SCAN single point with band energies (14 atoms, 60 k-points, bands at 4 k-points): 15 s on 4 vCPUs (AMD EPYC).", "Our DFT code, r²SCAN DFPT Γ-point phonons, permittivity and Born charges with their ground state (14 atoms, 24 k-points, further k-points of its own for the field's response): 31 s on 16 vCPUs (AMD EPYC).", "Our DFT code, r²SCAN DFPT Γ-point phonons with their ground state (14 atoms, 96 k-points): 46 s on 16 vCPUs (AMD EPYC).", "pydefect, finite-size charge corrections, 45 runs: 2 to 4 s each on 4 vCPUs, summing to 2.1 min.", "Its runs, timed or not, include those on the perfect crystal, and any on an element, but not those behind its hull of competing phases."]}}